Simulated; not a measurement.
{"formula": "WNiPt2", "space_group": "Pmmm", "property": "plasma frequency and Fermi velocity", "method": {"name": "r²SCAN", "program": "The DFT code and BoltzTraP2 26.3.1", "known_error": "In our tests on 28 metals, its plasma frequencies missed the measured ones by 13% in the median and were mostly too high, most of all in the magnets Fe and FeSn, at 1.7 and 2.6 times the measured."}, "notes": ["BoltzTraP2 interpolated the bands from 570 irreducible k-points. The sums over the Fermi surface are at 300 K, without spin–orbit coupling. The plasma frequency is Drude's, unscreened. All electrons are taken to have one mean free path λ, which isn't calculated. Correlations that make electrons heavier are left out."], "structure": {"cell": {"a": 2.736, "b": 3.866, "c": 5.345}, "sites": [["W", "1a", 0, 0, 0], ["Ni", "1c", 0, 0, 0.5], ["Pt", "2t", 0.5, 0.5, 0.2537]], "relaxed_in": "r²SCAN", "starting_structure": "a calculated one from the Alexandria database"}, "values": {"plasma_frequency_eV": 6.03, "rms_fermi_velocity_1e5_m_per_s": 5.36, "resistivity_times_mean_free_path_1e-16_ohm_m2": 7.65, "lowest_plasma_frequency_eV": 5.04, "highest_plasma_frequency_eV": 7.33, "resistivity_times_mean_free_path_along_best_axis_1e-16_ohm_m2": 5.44, "resistivity_times_mean_free_path_along_worst_axis_1e-16_ohm_m2": 10.7}, "ground_state": {"method": "r²SCAN", "program": "dft", "energy_above_hull_meV_per_atom": 57, "magnetic_order": "none"}, "notes_on_the_results": {"notes": ["The plasma frequency is 7.33 eV along a, 5.48 along c and 5.04 along b, with a root mean square of 6.03. On their own k-mesh, these sums have 0.69 states per eV and atom at the Fermi level.", "The resistivity times λ is 5.44 × 10⁻¹⁶ Ω m² along a, 8.73 along c and 10.7 along b, with a harmonic mean of 7.65."]}, "run_times": {"this_property": ["r²SCAN single point with band energies, 3 runs (4 atoms, 700 k-points): from 18 s (bands at 230 k-points) to 24 s (bands at 570 k-points) on 4 vCPUs, summing to 62 s.", "BoltzTraP2, band interpolation and Boltzmann transport, 2 runs (4 atoms, 6 bands): 10 s (230 irreducible k-points) and 14 s (570 irreducible k-points) on 4 vCPUs (Intel Xeon).", "Together these used 5.7 vCPU-minutes."]}}